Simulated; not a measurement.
{"formula": "K2Te", "space_group": "Fm-3m", "property": "large polarons", "method": {"name": "r²SCAN+rVV10, by Fröhlich's model and Feynman's solution of it, from the band masses, the Born charges and the vibrations at Γ, with the response to a field in r²SCAN", "program": "dft", "known_error": "In our tests on six simple semiconductors and halides, the electrons' coupling lay within 20% of the value that follows from measurements in five (listed by Devreese, arXiv:cond-mat/0004497) and was half of it in CuCl (whose measured phonon we took from memory), and holes, edges of d or f bands and compounds of Pb, Bi or Po weren't tested."}, "notes": ["Spin–orbit coupling is left out. Where an edge is made of the levels of Te, other than s levels, it can change that carrier's mass severalfold, and the other values change with the mass.", "Masses are in electron masses, at the polar phonons' energy from each band edge, and α is the Fröhlich coupling. The model leaves out short-range forces, which can trap a carrier whatever its α.", "Here k is in the reciprocal vectors of the cell that is given.", "The remaining notes are on the crystal's structure and ground state.", "The gap in r²SCAN+rVV10 is typically 20 to 30% too narrow, by our tests.", "With spin–orbit coupling a gap in r²SCAN+rVV10 is usually too narrow, so it needn't be nearer the real one than the gap without."], "structure": {"cell": {"a": 8.12}, "sites": [["K", "8c", 0.25, 0.25, 0.25], ["Te", "4a", 0, 0, 0]], "relaxed_in": "r²SCAN+rVV10", "starting_structure": "a measured one from the Crystallography Open Database"}, "values": {"electron_frohlich_coupling": 1.89, "electron_polaron_binding_meV": 35, "electron_polaron_mass_m_e": 0.44, "hole_frohlich_coupling": null, "hole_polaron_binding_meV": null, "hole_polaron_mass_m_e": null, "mean_longitudinal_polar_phonon_meV": 18}, "ground_state": {"method": "r²SCAN+rVV10", "program": "dft", "energy_above_hull_meV_per_atom": 0, "magnetic_order": "none"}, "notes_on_the_results": {"notes": ["ε∞ is 3.24 and ε₀ is 5.41, and 1/ε∞ − 1/ε₀, as a mean over directions, is 0.124. The longitudinal polar modes that screen most lie at about 18 meV.", "Electrons, at Γ: the conductivity mass is 0.31, and α uses ⟨√m⟩² = 0.31. Summed over the polar modes, α is 1.89, and with a mean phonon of 18 meV the length √(ħ/2mω) is 26.3 Å. The polaron is bound by 34.7 meV, and its mass is 0.44.", "Holes, at L: the conductivity mass is 12, and α uses ⟨√m⟩² = 11, over 2 bands. Summed over the polar modes, α is 11.56, and with a mean phonon of 18 meV the length √(ħ/2mω) is 4.3 Å. The polaron is bound by 305 meV, and its mass is 3800. The bands' mixing, which is left out, would make the polaron heavier. By direction and band, the masses run from about 0.96 to 100 or more, so one mass stands for them only roughly. The polaron's binding and mass are unsure, since so strongly coupled a carrier may well trap itself and hop, which a large polaron's model doesn't describe. None of these numbers for the holes counts as a value, since in r²SCAN+rVV10 another valley at a point near k = (0.56, 0.56, 0), or a flat stretch of the band, lies within 0.05 eV of their edge, and the model leaves that out."]}, "run_times": {"this_property": ["r²SCAN+rVV10 finite-difference Γ-point phonons with their ground state (3 atoms, 5×5×5 k-mesh): 14 s on 4 vCPUs (AMD EPYC).", "r²SCAN DFPT permittivity and Born charges with their ground state (3 atoms, 5×5×5 k-mesh, further k-points of its own for the field's response): 7 s on 4 vCPUs (AMD EPYC).", "r²SCAN+rVV10 single point with band energies, 4 runs (3 atoms, 4×4×4 k-mesh): from 4 s (bands at 7 k-points) to 5 s (bands at 35 k-points) on 4 vCPUs (AMD EPYC), summing to 18 s.", "Together these used 2.6 vCPU-minutes."]}}